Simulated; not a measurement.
{"formula": "Ca2Co", "space_group": "Pnma", "property": "electric field gradients and quadrupole couplings", "method": {"name": "r²SCAN+rVV10", "program": "dft", "known_error": "In our tests on 74 crystals, none a known magnet or with a U, 83 quadrupole couplings lay typically 10% from the measured ones, but small ones can be far off, and in four salts with nearly degenerate d orbitals Fe's Mössbauer splittings were mostly 1.6 to 3 times too large."}, "notes": ["The gradients are for atoms at rest. Vzz is the tensor's principal value of largest size. A coupling is the size of eQVzz/h, for the isotope's tabulated quadrupole moment Q (Stone, IAEA, INDC(NDS)-0833, 2021). A site's number counts its element's sites in the structure's order.", "The remaining notes are on the crystal's structure and ground state.", "r²SCAN puts the magnetic metals Cr, Fe and Co too low in energy beside many of their compounds, so one that has been made can seem unstable, most of all where that element is among its competing phases.", "r²SCAN+rVV10 can give a metal moments that are too large, or that the real one lacks, and can choose the wrong order."], "caution": "Some of these results are doubtful; see the notes after them.", "structure": {"cell": {"a": 6.046, "b": 3.986, "c": 14.93}, "sites": [["Ca", "4c", 0.1231, 0.25, 0.1641], ["Ca", "4c", 0.3691, 0.25, 0.9118], ["Co", "4c", 0.4212, 0.25, 0.5115]], "relaxed_in": "r²SCAN+rVV10", "starting_structure": "a calculated one from the Open Quantum Materials Database"}, "values": {"sites": {"Ca1": {"Vzz_1e21_V_per_m2": -2.2, "asymmetry": 0.8, "isotope": "43Ca", "quadrupole_coupling_size_MHz": 2.17, "highest_NQR_line_MHz": 0.434}, "Ca2": {"Vzz_1e21_V_per_m2": -2.2, "asymmetry": 0.65, "isotope": "43Ca", "quadrupole_coupling_size_MHz": 2.18, "highest_NQR_line_MHz": 0.445}, "Co": {"Vzz_1e21_V_per_m2": -3.0, "asymmetry": 0.44, "Vzz_axis": "along b", "isotope": "59Co", "quadrupole_coupling_size_MHz": 30.5, "highest_NQR_line_MHz": 6.41}}}, "ground_state": {"method": "r²SCAN+rVV10", "program": "dft", "energy_above_hull_meV_per_atom": 131, "magnetic_order": "antiferromagnetic"}, "notes_on_the_results": {"notes": ["By Löwdin's projections, Co's d orbitals hold 7.83 electrons, and dxy + dx²−y² − (dxz + dyz)/2 − dz² is −0.01, with z along the axis of Vzz. These counts move charge from anions to cations, so they compare only between sites with like neighbours, and to about 0.03 electron. A positive imbalance makes Vzz more positive, but uneven p orbitals, which aren't counted, often outweigh it.", "At Ca1 and Ca2, a coarser mesh of k-points may change the gradient by up to a quarter, or by 0.04 × 10²¹ V/m² where it is small.", "The gradients are those of the magnetic state, whose order, uneven filling of the orbitals or slight distortion can give a site a gradient or an asymmetry that the structure's symmetry forbids. Where it makes a site's atoms differ, the largest is given. Vzz runs from −3.00 to −1.80 at Co, from −2.20 to −2.13 at Ca1 and from −2.20 to −1.72 at Ca2. An NQR line leaves out the hyperfine field of that order, which would split it.", "The remaining notes are on the crystal's structure and ground state.", "In its magnetic order, a distortion shifts atoms by up to 0.01 Å, which is averaged out in the structure that is given."]}, "run_times": {"this_property": ["r²SCAN+rVV10 single point with electric field gradients, 2 runs (24 atoms, spin-polarised): 2.5 min (132 k-points) and 8.3 min (264 k-points) on 16 vCPUs.", "r²SCAN+rVV10 single point (24 atoms, 132 k-points, spin-polarised): 3.8 min on 16 vCPUs (AMD EPYC).", "Together these used 3.9 vCPU-hours."]}}